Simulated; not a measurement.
{"formula": "TiFeIr6", "space_group": "P4/mmm", "property": "magnetocrystalline anisotropy and orbital moments", "method": {"name": "r²SCAN with spin–orbit coupling, in the projected form, by second variation, summed by tetrahedra", "program": "dft", "known_error": "On 20 ferromagnetic metals in our tests, given their measured structures and orders, it had the measured easy direction for 16 and the anisotropy constant within a factor of two for 10, but another order can reverse its sign. r²SCAN has no unique form for spins that can tilt. On 60 random magnets with small cells, in the DFT code but with smearing, older PAW data and coarser k-meshes, the spin–orbit part in its multicollinear form, which we trust less, differed from the projected form's by a median of 21%, and had the other sign for 6. In the projected form, second variation came within 10% of self-consistent runs for 56 of the 58 of those that had both."}, "notes": ["With so heavy an element, second variation can be a third off a self-consistent result.", "The anisotropy is for 0 K, and includes the dipolar energy. We haven't tested the orbital moments against measurements.", "An element's sites are numbered as they come in the structure.", "The remaining notes are on the crystal's structure and ground state.", "r²SCAN puts the magnetic metals Cr, Fe and Co too low in energy beside many of their compounds, so one that has been made can seem unstable, most of all where that element is among its competing phases.", "r²SCAN can give a metal moments that are too large, or that the real one lacks, and can choose the wrong order."], "structure": {"cell": {"a": 5.422, "c": 3.825}, "sites": [["Ti", "1a", 0, 0, 0], ["Fe", "1c", 0.5, 0.5, 0], ["Ir", "2f", 0, 0.5, 0], ["Ir", "4k", 0.254, 0.254, 0.5]], "relaxed_in": "r²SCAN", "starting_structure": "a calculated one from the Alexandria database"}, "values": {"anisotropy_constant_MJ_per_m3": 3.34, "anisotropy_energy_meV_per_magnetic_atom": 2.3, "easy_axis": "c", "hard_axis": "b", "direction_is_clear_of_the_k_point_error": true, "orbital_moments_μB": {"spins along c": {"Fe": 0.095, "Ir1": -0.015, "Ir2": -0.001}, "spins along a": {"Fe": 0.088, "Ir1": 0.022, "Ir2": -0.007}}}, "ground_state": {"method": "r²SCAN", "program": "dft", "energy_above_hull_meV_per_atom": 19, "magnetic_order": "antiferromagnetic"}, "notes_on_the_results": {"notes": ["In the calculated order, spins are parallel out to 3.83 Å, and opposed in half of the Fe–Fe pairs at 5.42 Å and in half at 6.64 Å. The real crystal's pattern can be another.", "Spin–orbit coupling is added to the collinear state by second variation. In r²SCAN the spin moments within atomic spheres are Fe ±3.28; Ir1 ±0.11 and 0.00; Ir2 ±0.10 μB.", "The easiest direction is c. Spins along a cost 2.34 meV per magnetic atom more, and along b, the hardest, 2.56. The barrier between the first two is K = 3.34 MJ/m³, to within about 0.26 from the k-points and how they are summed. The order has less symmetry than the crystal, and this is for the domain whose spins are reversed by the shortest step along b and kept by that along a.", "In meV per magnetic atom, the energy along a less that along c is made of +1.96 from spin–orbit coupling in second variation with smearing, +0.37 from removing the smearing and +0.02 from the dipolar fields between the atoms (without a sample's shape). Half the change in each element's spin–orbit energy is Ti −0.02, Fe −0.21, Ir +0.99. That splits what two elements cause together equally between them, and would add up to the first part if second order were exact. Here the shares add up to +0.76, which is far from it, so they are at best a rough guide to which element causes the anisotropy.", "Orbital moments are means over a site's atoms, projected on orthogonalised (Löwdin) atomic orbitals, in second variation, and positive where parallel to the atom's spin.", "The dipolar part is summed over the spin density of the run without spin–orbit coupling. It leaves out each atom's field on itself, taking an atom to be all the points that lie nearest to it.", "In its projected form, r²SCAN sees the spin density only along the direction that is being tested, so a tilt of the spins away from that direction has no exchange field.", "By the DFT code's own check, second variation's spin–orbit part may be off even in sign, through terms of higher order in the coupling or too coarse a k-mesh.", "The finest k-mesh has 5,832 points. The directions' energies are summed on it by tetrahedra, which have no smearing but converge more slowly with the k-mesh. The density, the spin and orbital moments and the elements' shares have a Gaussian smearing of 0.1 eV. The PAW data and the cutoff, of 627 eV, are the defaults of the DFT code."]}, "run_times": {"this_property": ["r²SCAN single point (16 atoms, 216 k-points, spin-polarised): 2.0 min on 8 vCPUs (Intel Xeon).", "NumPy and SciPy, dipolar sum over the spin density: 14 s on 8 vCPUs (Intel Xeon).", "r²SCAN single point with force-theorem magnetic anisotropy, continued from the converged state, 2 runs (16 atoms, 216 k-points, spin-polarised): 27 min (1,728-point k-mesh for the non-self-consistent bands) and 39 min (5,832-point k-mesh for the non-self-consistent bands) on 8 vCPUs (Intel Xeon).", "Together these used 9.0 vCPU-hours."]}}